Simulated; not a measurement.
{"formula": "Zr4MnNi", "space_group": "I422", "property": "orbital make-up of the electronic states", "method": {"name": "r²SCAN, with Löwdin's projections of the states", "program": "our DFT code", "known_error": "In our tests on 61 crystals, our DFT code and VASP agreed within 0.05 eV on a centre and 1 point on a share nine times in ten, but another choice of orbitals often changes a share by 10 to 60% of itself, and typically moves a centre by 0.1 eV, or by 0.3 for an early metal's d and 0.7 for a metal's p."}, "notes": ["Our DFT code projects the states on free atoms' orbitals, made orthogonal by Löwdin's method, and our own script averages over energy, so counts and shares are approximate.", "A shell's centre is the mean energy of the middle 80% of its filled states, over all its element's atoms, and its marks are the means around their 10% and 90% points. Its count includes its share of the bonds, so a formally empty shell has one too.", "Energies are from the Fermi level, and states are counted down to −12 eV, or −17 for Zr 4d. A shell may have gaps between its marks, so its centre is a mean and needn't be a level. Weight in a distant band can pull a mark far out, and the centre too.", "Densities of states are of both spins, and are converged to about 5%, except beside narrow peaks and in dips. Those at the Fermi level are averaged over about 0.1 eV, so beside a steep edge they take in its tail.", "The rest of the states lies in shells that aren't named, such as most elements' outer s, or in no orbital, as between the atoms. Most metals' empty p shells aren't projected on, so their neighbours' counts and shares take in part of that weight.", "The remaining notes are on the crystal's structure and ground state.", "r²SCAN can give a metal moments that are too large, or that the real one lacks, and can choose the wrong order."], "caution": "The crystal's structure or ground state is in some doubt; see the notes after the results.", "structure": {"cell": {"a": 6.61, "c": 5.274}, "sites": [["Zr", "8j", 0.3371, 0.8371, 0.25], ["Mn", "2a", 0, 0, 0], ["Ni", "2b", 0, 0, 0.5]], "relaxed_in": "r²SCAN", "starting_structure": "a calculated one from the Alexandria database"}, "values": {"filled_shells": {"Zr 4d": {"electrons_per_atom": 3.1, "centre_eV": -1.53, "lower_mark_eV": -3.4, "upper_mark_eV": -0.3}, "Mn 3d": {"electrons_per_atom": 5.7, "centre_eV": -2.6, "lower_mark_eV": -3.6, "upper_mark_eV": -0.9}, "Ni 3d": {"electrons_per_atom": 8.8, "centre_eV": -2.28, "lower_mark_eV": -3.1, "upper_mark_eV": -1.3}}, "states_at_the_fermi_level_per_eV_per_atom": 1.2, "mean_states_per_eV_per_atom_in_ranges_from_the_fermi_level": {"−1.5 to 0 eV": 1.17, "−0.3 to 0 eV": 1.06, "0 to 0.3 eV": 1.12, "0 to 1.5 eV": 1.11}, "shares_at_the_fermi_level_percent": {"Zr 4d": 71, "Mn 3d": 8, "Ni 3d": 6, "the rest": 16}, "states_at_the_fermi_level_per_eV_per_atom_of_its_element": {"Zr 4d": 1.27, "Mn 3d": 0.54, "Ni 3d": 0.41}}, "ground_state": {"method": "r²SCAN", "program": "our DFT code", "energy_above_hull_meV_per_atom": 52, "magnetic_order": "antiferromagnetic"}, "notes_on_the_results": {"notes": ["Within 1.5 eV of the Fermi level the density of states, per eV and atom and averaged over about 0.1 eV, is highest (1.74) at −0.80 eV. It stays above half of that from −1.33 to +1.48 eV. Within 1.5 eV of the Fermi level it is lowest (0.83) at the upper end of that range.", "The remaining notes are on the crystal's structure and ground state.", "In its magnetic order, a distortion strains the crystal by up to 1.8% and shifts atoms by up to 0.03 Å, which is averaged out in the structure that is given."]}, "run_times": {"this_property": ["Our DFT code, r²SCAN single point with density of states (12 atoms, 256 k-points, 1,372-point k-mesh for the density of states, spin-polarised): 1.8 min on 16 vCPUs (AMD EPYC)."]}}